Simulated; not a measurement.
{"material": "amorphous Mg₃₉Al₃₇Hf₂₄ oxide", "nominal_atomic_percent": {"Al": 15.26, "Hf": 9.9, "Mg": 16.08, "O": 58.76}, "how_its_cells_were_made": "The learned potential PET-MAD-S 1.6 cooled 6 melts of about 102 atoms (starting temperature 3600 to 4400 K) at 79 to 98 K/ps, with its pressure corrected to DFT's, to 45% of their starting temperature, and then to 300 K in a few ps. VASP, in r²SCAN+rVV10 without spin, then relaxed each glass's atoms and volume at 0 K. Springs kept the hot anions from pairing. So fast a quench leaves more disorder than a real glass has, and the composition may really crystallise or unmix.", "cell": "Number 2 of 6. One cell's values scatter about the glass's.", "atoms_in_the_cell": {"Al": 14, "Hf": 10, "Mg": 16, "O": 57}, "structure": {"method": "A learned potential's quench, last relaxed in r²SCAN+rVV10 by our DFT code.", "cubic_cell_side_angstrom": 10.501, "positions_angstrom": {"Al": [[2.16, 7.45, 8.23], [5.75, 8.4, 9.63], [1.49, 4.79, 8.06], [1.1, 8.42, 0.29], [8.47, 9.07, 6.33], [2.72, 4.37, 2.98], [6.03, 0.06, 7.75], [8.83, 1.55, 5.56], [2.9, 3.06, 0.01], [5.63, 1.19, 4.93], [0.75, 0.89, 0.29], [6.41, 2.86, 7.14], [6.01, 8.95, 4.67], [7.64, 4.77, 1.55]], "Hf": [[9.05, 9.52, 9.1], [3.46, 6.71, 5.55], [6.84, 9.67, 1.68], [4.46, 7.31, 2.2], [1.0, 1.85, 7.89], [0.81, 7.51, 3.22], [9.08, 4.22, 7.65], [2.56, 10.36, 3.06], [6.48, 2.82, 10.2], [5.47, 4.19, 4.32]], "Mg": [[3.97, 4.09, 7.33], [7.75, 1.69, 2.61], [4.85, 5.36, 9.83], [10.02, 0.16, 3.52], [3.65, 10.1, 10.3], [3.5, 9.91, 6.18], [0.71, 9.46, 6.13], [0.25, 2.77, 2.91], [9.52, 3.39, 0.09], [2.44, 2.26, 4.99], [6.55, 5.77, 7.6], [7.77, 6.81, 3.89], [9.6, 6.38, 9.87], [2.04, 5.64, 0.27], [0.27, 5.27, 4.96], [4.83, 1.89, 2.14]], "O": [[2.36, 8.61, 9.58], [1.82, 0.52, 6.66], [1.33, 3.96, 4.0], [1.27, 1.26, 3.58], [3.73, 0.65, 4.53], [5.51, 6.93, 8.79], [3.84, 3.16, 3.51], [2.14, 3.99, 1.37], [9.18, 2.04, 3.91], [6.1, 1.63, 8.45], [9.86, 2.26, 6.79], [6.23, 10.39, 3.68], [1.08, 7.0, 1.32], [9.69, 6.6, 3.9], [5.04, 5.46, 5.93], [9.2, 5.25, 0.89], [4.56, 2.85, 0.42], [8.62, 10.2, 2.23], [2.87, 8.33, 2.7], [4.91, 9.72, 8.8], [6.36, 7.93, 2.95], [9.98, 8.25, 10.2], [2.2, 3.23, 7.0], [9.3, 10.32, 5.42], [7.47, 4.17, 6.42], [7.16, 1.56, 6.03], [5.44, 10.23, 6.13], [6.17, 2.4, 3.62], [6.96, 5.13, 3.2], [0.31, 3.65, 8.95], [10.3, 0.55, 9.29], [0.85, 9.26, 4.11], [1.13, 9.94, 1.22], [3.83, 6.21, 0.76], [2.85, 5.95, 7.37], [3.96, 5.66, 3.53], [3.56, 0.53, 1.56], [7.56, 9.71, 7.69], [1.07, 6.31, 9.11], [2.14, 1.56, 9.82], [6.39, 4.83, 0.36], [6.37, 1.0, 1.07], [5.03, 8.7, 0.76], [7.87, 3.04, 1.28], [9.85, 8.7, 7.39], [8.21, 3.09, 9.1], [7.36, 8.99, 10.23], [10.48, 2.12, 1.15], [7.4, 8.08, 5.39], [0.2, 5.09, 6.81], [4.98, 2.78, 5.95], [2.92, 4.36, 9.31], [4.43, 8.25, 4.88], [2.38, 8.32, 6.69], [8.41, 5.93, 8.38], [5.64, 4.08, 8.36], [1.76, 6.49, 4.57]]}}, "density": {"method": "The volume that VASP's r²SCAN+rVV10 gave after the learned potential's quench.", "known_error": "It was 4% from the measured density (root mean square) in 45 oxide glasses and dense films.", "g_per_cm3": 4.97}, "thermal_conductivity": {"method": "Calculated by the harmonic theory of Allen and Feldman, in r²SCAN+rVV10 without spin, by our plane-wave PAW DFT code. That relaxed the cell's atoms again at its volume, to 0.003 eV/Å, and found its force constants by perturbation theory, at 500 eV and Γ. They were interpolated to 4×4×4 wavevectors, with the long-ranged forces of the Born charges. A mode's diffusivity sums its couplings to the others by the heat flux, and we gave that sum's delta function a Gaussian's standard deviation of 1.3 meV, which is four spacings of the lower half of the modes. The modes have Bose–Einstein statistics, and the structure is frozen at every temperature. Anharmonicity, the long free paths of sound waves, any electrons' heat and a film's interfaces are left out.", "known_error": "It usually reads low, and it failed its check on films. For about 55 bulk oxide glasses at room temperature, it gave a median 0.8 of the measured value, and 0.65 to 1.1 for eight in ten. About a quarter of those were measured as diffusivities, which we multiplied by our own heat capacities. For 19 oxide and nitride films the median was 0.8 too, but that range was 0.5 to 1.6, and it predicted the changes between one laboratory's films no better than assuming none. In–Zn and In–Ga–Zn oxides read 0.45 to 0.75, and no oxide of Hf or Zr could be checked. Other temperatures are nearly unchecked, and the cold values can be much lower still, as Si₃N₄'s was at 100 K.", "at_300_k_w_per_m_k": 0.966, "along_x_y_and_z_at_300_k_w_per_m_k": [0.993, 0.955, 0.949], "by_temperature_w_per_m_k": {"100 K": 0.409, "150 K": 0.618, "200 K": 0.773, "250 K": 0.885, "300 K": 0.966, "400 K": 1.07, "500 K": 1.12, "600 K": 1.16}}, "dielectric_response": {"method": "Perturbation theory in r²SCAN+rVV10 by our DFT code, on a shifted 2×2×2 mesh, with the ions' part from the harmonic modes at Γ. One soft mode can dominate that part in a cell.", "known_error": "These weren't themselves checked against measurements. In 356 oxide cells both constants were a median 2% above those of a method in VASP, whose static constant erred by about 25% against measured oxides. That one was 1.6 to 1.8 times too high for five of nine films with much La or Zr, and only 0.4 to 0.6 of the four highest measured constants, those of Nb₂O₅, SrTa₂O₆, LaLuO₃ and a bismuth borate.", "electronic_dielectric_constant": 3.17, "static_dielectric_constant": 10.5, "mean_born_charges_e": {"Al": 2.71, "Hf": 4.38, "Mg": 2.05, "O": -2.01}}, "run_times": ["r²SCAN+rVV10 relaxation, perturbation theory with a field and Allen–Feldman sums in our DFT code (97 atoms): 468 s on 16 vCPUs (AMD EPYC)."]}